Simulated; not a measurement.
{"formula": "Y2TeO6", "space_group": "P2_12_12_1", "property": "shifts of the vibrations at Γ with pressure", "method": {"name": "harmonic modes at Γ, from force constants by perturbation theory in r²SCAN, in cells with 2% less and more volume, with the shape and atoms relaxed", "program": "The DFT code, with our own scripts for the modes and their slopes", "known_error": "In our tests on 14 insulators without moments, half of 62 measured slopes, all under 10 cm⁻¹ per GPa, were met within 0.4, and nine in ten within 1.1."}, "notes": ["A Grüneisen parameter is −d ln ν/d ln V, and a slope is that times the frequency over the bulk modulus, both at zero pressure and 0 K.", "In our tests, two codes' Grüneisen parameters differed by up to 0.15 for lines above 170 cm⁻¹, and mostly by up to 0.4 for those from 90 to 150, and none under 90 was compared. For a line near 90 cm⁻¹ that pressure softens fast, they were −5.9 and −4.4.", "Polar modes are taken at their transverse frequencies.", "The values leave out spin–orbit coupling.", "The remaining notes are on the crystal's structure and ground state.", "The gap in r²SCAN is typically 20 to 30% too narrow, by our tests."], "caution": "The crystal's structure or ground state is in some doubt; see the notes after the results.", "structure": {"cell": {"a": 5.264, "b": 9.074, "c": 9.944}, "sites": [["Y", "4a", 0.02, 0.1037, 0.4619], ["Y", "4a", 0.0381, 0.2173, 0.8649], ["Te", "4a", 0.0386, 0.4949, 0.352], ["O", "4a", 0.0858, 0.8452, 0.0289], ["O", "4a", 0.1676, 0.9482, 0.2985], ["O", "4a", 0.1824, 0.6402, 0.8214], ["O", "4a", 0.1874, 0.6402, 0.2386], ["O", "4a", 0.2321, 0.1139, 0.0701], ["O", "4a", 0.2428, 0.5853, 0.4944]], "relaxed_in": "r²SCAN", "starting_structure": "a measured one from the Crystallography Open Database"}, "values": {"highest_mode_slope_cm-1_per_GPa": 5.8, "highest_mode_gruneisen_parameter": 1.08, "least_gruneisen_parameter_of_modes_from_50_cm-1": 0.16, "modes": [{"frequency_cm-1": 85, "symmetry": "A", "allowed_in": "Raman", "gruneisen_parameter": 1.8, "slope_cm-1_per_GPa": 1.1, "kinetic_energy_and_motion": "Y 38%, Te 36%, O 27%; shifts TeO₆ groups"}, {"frequency_cm-1": 89, "symmetry": "B1", "allowed_in": "Raman and infrared", "gruneisen_parameter": 0.7, "slope_cm-1_per_GPa": 0.5, "kinetic_energy_and_motion": "Y 51%, Te 33%, O 16%"}, {"frequency_cm-1": 98, "symmetry": "A", "allowed_in": "Raman", "gruneisen_parameter": 1.3, "slope_cm-1_per_GPa": 0.9, "kinetic_energy_and_motion": "Y 49%, Te 31%, O 20%"}, {"frequency_cm-1": 99, "symmetry": "B2", "allowed_in": "Raman and infrared", "gruneisen_parameter": 0.8, "slope_cm-1_per_GPa": 0.6, "kinetic_energy_and_motion": "Te 38%, O 32%, Y 29%; shifts TeO₆ groups"}, {"frequency_cm-1": 103, "symmetry": "B1", "allowed_in": "Raman and infrared", "gruneisen_parameter": 0.4, "slope_cm-1_per_GPa": 0.3, "kinetic_energy_and_motion": "Te 48%, Y 28%, O 25%; shifts TeO₆ groups"}, {"frequency_cm-1": 114, "symmetry": "A", "allowed_in": "Raman", "gruneisen_parameter": 1.9, "slope_cm-1_per_GPa": 1.6, "kinetic_energy_and_motion": "Y 45%, Te 34%, O 21%"}, {"frequency_cm-1": 124, "symmetry": "B3", "allowed_in": "Raman and infrared", "gruneisen_parameter": 1.9, "slope_cm-1_per_GPa": 1.7, "kinetic_energy_and_motion": "Y 52%, O 46%"}, {"frequency_cm-1": 126, "symmetry": "B2", "allowed_in": "Raman and infrared", "gruneisen_parameter": 2.1, "slope_cm-1_per_GPa": 1.9, "kinetic_energy_and_motion": "Y 85%"}, {"frequency_cm-1": 129, "symmetry": "A", "allowed_in": "Raman", "gruneisen_parameter": 1.7, "slope_cm-1_per_GPa": 1.5, "kinetic_energy_and_motion": "Y 51%, O 35%"}, {"frequency_cm-1": 134, "symmetry": "B1", "allowed_in": "Raman and infrared", "gruneisen_parameter": 1.5, "slope_cm-1_per_GPa": 1.4, "kinetic_energy_and_motion": "Y 63%, O 26%"}, {"frequency_cm-1": 145, "symmetry": "B2", "allowed_in": "Raman and infrared", "gruneisen_parameter": 1.7, "slope_cm-1_per_GPa": 1.7, "kinetic_energy_and_motion": "Y 53%, Te 36%"}, {"frequency_cm-1": 146, "symmetry": "A", "allowed_in": "Raman", "gruneisen_parameter": 2.6, "slope_cm-1_per_GPa": 2.7, "kinetic_energy_and_motion": "Y 91%"}, {"frequency_cm-1": 148, "symmetry": "B3", "allowed_in": "Raman and infrared", "gruneisen_parameter": 0.9, "slope_cm-1_per_GPa": 0.9, "kinetic_energy_and_motion": "Y 72%"}, {"frequency_cm-1": 151, "symmetry": "B3", "allowed_in": "Raman and infrared", "gruneisen_parameter": 0.9, "slope_cm-1_per_GPa": 1.0, "kinetic_energy_and_motion": "Y 54%, Te 34%"}, {"frequency_cm-1": 159, "symmetry": "B3", "allowed_in": "Raman and infrared", "gruneisen_parameter": 1.5, "slope_cm-1_per_GPa": 1.7, "kinetic_energy_and_motion": "Y 65%, O 18%, Te 17%"}, {"frequency_cm-1": 163, "symmetry": "B1", "allowed_in": "Raman and infrared", "gruneisen_parameter": 0.5, "slope_cm-1_per_GPa": 0.5, "kinetic_energy_and_motion": "O 59%, Y 38%"}, {"frequency_cm-1": 166, "symmetry": "B1", "allowed_in": "Raman and infrared", "gruneisen_parameter": 1.9, "slope_cm-1_per_GPa": 2.3, "kinetic_energy_and_motion": "Y 64%, O 35%"}, {"frequency_cm-1": 166, "symmetry": "A", "allowed_in": "Raman", "gruneisen_parameter": 0.4, "slope_cm-1_per_GPa": 0.5, "kinetic_energy_and_motion": "O 53%, Y 36%"}, {"frequency_cm-1": 169, "symmetry": "B3", "allowed_in": "Raman and infrared", "gruneisen_parameter": 0.7, "slope_cm-1_per_GPa": 0.8, "kinetic_energy_and_motion": "O 37%, Te 33%, Y 29%"}, {"frequency_cm-1": 173, "symmetry": "B2", "allowed_in": "Raman and infrared", "gruneisen_parameter": 0.16, "slope_cm-1_per_GPa": 0.2, "kinetic_energy_and_motion": "O 53%, Y 40%"}, {"frequency_cm-1": 179, "symmetry": "A", "allowed_in": "Raman", "gruneisen_parameter": 2.03, "slope_cm-1_per_GPa": 2.6, "kinetic_energy_and_motion": "Y 80%"}, {"frequency_cm-1": 180, "symmetry": "B1", "allowed_in": "Raman and infrared", "gruneisen_parameter": 1.28, "slope_cm-1_per_GPa": 1.6, "kinetic_energy_and_motion": "O 43%, Y 37%, Te 20%"}, {"frequency_cm-1": 188, "symmetry": "B2", "allowed_in": "Raman and infrared", "gruneisen_parameter": 1.94, "slope_cm-1_per_GPa": 2.6, "kinetic_energy_and_motion": "Y 43%, O 42%"}, {"frequency_cm-1": 190, "symmetry": "B3", "allowed_in": "Raman and infrared", "gruneisen_parameter": 0.98, "slope_cm-1_per_GPa": 1.3, "kinetic_energy_and_motion": "Y 53%, O 42%"}, {"frequency_cm-1": 192, "symmetry": "B2", "allowed_in": "Raman and infrared", "gruneisen_parameter": 2.18, "slope_cm-1_per_GPa": 3.0, "kinetic_energy_and_motion": "Y 63%, O 32%"}, {"frequency_cm-1": 201, "symmetry": "A", "allowed_in": "Raman", "gruneisen_parameter": 1.38, "slope_cm-1_per_GPa": 2.0, "kinetic_energy_and_motion": "O 55%, Y 42%"}, {"frequency_cm-1": 202, "symmetry": "B3", "allowed_in": "Raman and infrared", "gruneisen_parameter": 1.36, "slope_cm-1_per_GPa": 1.9, "kinetic_energy_and_motion": "Y 51%, O 26%, Te 23%"}, {"frequency_cm-1": 210, "symmetry": "B3", "allowed_in": "Raman and infrared", "gruneisen_parameter": 1.35, "slope_cm-1_per_GPa": 2.0, "kinetic_energy_and_motion": "Y 61%, O 26%"}, {"frequency_cm-1": 211, "symmetry": "B1", "allowed_in": "Raman and infrared", "gruneisen_parameter": 1.69, "slope_cm-1_per_GPa": 2.5, "kinetic_energy_and_motion": "Y 61%, O 35%"}, {"frequency_cm-1": 216, "symmetry": "B2", "allowed_in": "Raman and infrared", "gruneisen_parameter": 1.0, "slope_cm-1_per_GPa": 1.5, "kinetic_energy_and_motion": "Y 50%, O 33%, Te 18%"}, {"frequency_cm-1": 218, "symmetry": "A", "allowed_in": "Raman", "gruneisen_parameter": 1.4, "slope_cm-1_per_GPa": 2.1, "kinetic_energy_and_motion": "O 56%, Y 39%"}, {"frequency_cm-1": 222, "symmetry": "B1", "allowed_in": "Raman and infrared", "gruneisen_parameter": 1.47, "slope_cm-1_per_GPa": 2.3, "kinetic_energy_and_motion": "Y 60%, O 37%"}, {"frequency_cm-1": 223, "symmetry": "A", "allowed_in": "Raman", "gruneisen_parameter": 0.32, "slope_cm-1_per_GPa": 0.5, "kinetic_energy_and_motion": "O 59%, Y 30%"}, {"frequency_cm-1": 223, "symmetry": "B2", "allowed_in": "Raman and infrared", "gruneisen_parameter": 0.95, "slope_cm-1_per_GPa": 1.5, "kinetic_energy_and_motion": "Y 51%, O 44%"}, {"frequency_cm-1": 233, "symmetry": "B2", "allowed_in": "Raman and infrared", "gruneisen_parameter": 1.01, "slope_cm-1_per_GPa": 1.7, "kinetic_energy_and_motion": "Y 67%, O 28%"}, {"frequency_cm-1": 239, "symmetry": "B1", "allowed_in": "Raman and infrared", "gruneisen_parameter": 1.21, "slope_cm-1_per_GPa": 2.0, "kinetic_energy_and_motion": "Y 69%, O 19%"}, {"frequency_cm-1": 250, "symmetry": "B3", "allowed_in": "Raman and infrared", "gruneisen_parameter": 1.12, "slope_cm-1_per_GPa": 2.0, "kinetic_energy_and_motion": "O 80%, Y 17%"}, {"frequency_cm-1": 254, "symmetry": "B3", "allowed_in": "Raman and infrared", "gruneisen_parameter": 1.44, "slope_cm-1_per_GPa": 2.6, "kinetic_energy_and_motion": "Y 58%, O 22%, Te 19%"}, {"frequency_cm-1": 259, "symmetry": "A", "allowed_in": "Raman", "gruneisen_parameter": 1.85, "slope_cm-1_per_GPa": 3.4, "kinetic_energy_and_motion": "Y 44%, O 38%, Te 18%"}, {"frequency_cm-1": 268, "symmetry": "B1", "allowed_in": "Raman and infrared", "gruneisen_parameter": 1.5, "slope_cm-1_per_GPa": 2.8, "kinetic_energy_and_motion": "O 80%, Y 16%; stretches Y–O"}, {"frequency_cm-1": 273, "symmetry": "B2", "allowed_in": "Raman and infrared", "gruneisen_parameter": 1.52, "slope_cm-1_per_GPa": 2.9, "kinetic_energy_and_motion": "O 59%, Y 27%"}, {"frequency_cm-1": 276, "symmetry": "B2", "allowed_in": "Raman and infrared", "gruneisen_parameter": 1.14, "slope_cm-1_per_GPa": 2.2, "kinetic_energy_and_motion": "O 59%, Te 22%, Y 19%"}, {"frequency_cm-1": 277, "symmetry": "B3", "allowed_in": "Raman and infrared", "gruneisen_parameter": 1.11, "slope_cm-1_per_GPa": 2.2, "kinetic_energy_and_motion": "O 78%"}, {"frequency_cm-1": 279, "symmetry": "A", "allowed_in": "Raman", "gruneisen_parameter": 1.65, "slope_cm-1_per_GPa": 3.3, "kinetic_energy_and_motion": "O 47%, Y 28%, Te 25%"}, {"frequency_cm-1": 292, "symmetry": "B1", "allowed_in": "Raman and infrared", "gruneisen_parameter": 1.38, "slope_cm-1_per_GPa": 2.9, "kinetic_energy_and_motion": "O 61%, Y 24%"}, {"frequency_cm-1": 305, "symmetry": "B1", "allowed_in": "Raman and infrared", "gruneisen_parameter": 0.75, "slope_cm-1_per_GPa": 1.6, "kinetic_energy_and_motion": "O 85%; bends TeO₆ groups"}, {"frequency_cm-1": 305, "symmetry": "B3", "allowed_in": "Raman and infrared", "gruneisen_parameter": 0.9, "slope_cm-1_per_GPa": 1.9, "kinetic_energy_and_motion": "O 79%"}, {"frequency_cm-1": 312, "symmetry": "A", "allowed_in": "Raman", "gruneisen_parameter": 0.79, "slope_cm-1_per_GPa": 1.8, "kinetic_energy_and_motion": "O 88%; bends TeO₆ groups"}, {"frequency_cm-1": 317, "symmetry": "B2", "allowed_in": "Raman and infrared", "gruneisen_parameter": 0.93, "slope_cm-1_per_GPa": 2.1, "kinetic_energy_and_motion": "O 84%; bends TeO₆ groups"}, {"frequency_cm-1": 328, "symmetry": "B2", "allowed_in": "Raman and infrared", "gruneisen_parameter": 0.87, "slope_cm-1_per_GPa": 2.0, "kinetic_energy_and_motion": "O 82%, Te 17%; bends TeO₆ groups"}, {"frequency_cm-1": 330, "symmetry": "B3", "allowed_in": "Raman and infrared", "gruneisen_parameter": 1.51, "slope_cm-1_per_GPa": 3.5, "kinetic_energy_and_motion": "O 92%; bends TeO₆ groups"}, {"frequency_cm-1": 334, "symmetry": "A", "allowed_in": "Raman", "gruneisen_parameter": 0.83, "slope_cm-1_per_GPa": 2.0, "kinetic_energy_and_motion": "O 81%; bends TeO₆ groups"}, {"frequency_cm-1": 337, "symmetry": "B1", "allowed_in": "Raman and infrared", "gruneisen_parameter": 1.43, "slope_cm-1_per_GPa": 3.4, "kinetic_energy_and_motion": "O 74%; bends TeO₆ groups"}, {"frequency_cm-1": 340, "symmetry": "B2", "allowed_in": "Raman and infrared", "gruneisen_parameter": 1.31, "slope_cm-1_per_GPa": 3.1, "kinetic_energy_and_motion": "O 97%; bends TeO₆ groups"}, {"frequency_cm-1": 341, "symmetry": "A", "allowed_in": "Raman", "gruneisen_parameter": 1.44, "slope_cm-1_per_GPa": 3.5, "kinetic_energy_and_motion": "O 98%; bends TeO₆ groups"}, {"frequency_cm-1": 346, "symmetry": "B3", "allowed_in": "Raman and infrared", "gruneisen_parameter": 1.32, "slope_cm-1_per_GPa": 3.2, "kinetic_energy_and_motion": "O 81%, Te 16%; bends TeO₆ groups"}, {"frequency_cm-1": 350, "symmetry": "B1", "allowed_in": "Raman and infrared", "gruneisen_parameter": 0.94, "slope_cm-1_per_GPa": 2.3, "kinetic_energy_and_motion": "O 82%; bends TeO₆ groups"}, {"frequency_cm-1": 363, "symmetry": "B2", "allowed_in": "Raman and infrared", "gruneisen_parameter": 0.87, "slope_cm-1_per_GPa": 2.2, "kinetic_energy_and_motion": "O 89%; bends TeO₆ groups"}, {"frequency_cm-1": 368, "symmetry": "A", "allowed_in": "Raman", "gruneisen_parameter": 0.88, "slope_cm-1_per_GPa": 2.3, "kinetic_energy_and_motion": "O 91%; bends TeO₆ groups"}, {"frequency_cm-1": 384, "symmetry": "B3", "allowed_in": "Raman and infrared", "gruneisen_parameter": 0.83, "slope_cm-1_per_GPa": 2.3, "kinetic_energy_and_motion": "O 91%; bends TeO₆ groups"}, {"frequency_cm-1": 390, "symmetry": "B1", "allowed_in": "Raman and infrared", "gruneisen_parameter": 0.9, "slope_cm-1_per_GPa": 2.5, "kinetic_energy_and_motion": "O 83%; bends TeO₆ groups"}, {"frequency_cm-1": 410, "symmetry": "B1", "allowed_in": "Raman and infrared", "gruneisen_parameter": 0.98, "slope_cm-1_per_GPa": 2.8, "kinetic_energy_and_motion": "O 73%, Te 25%; bends TeO₆ groups"}, {"frequency_cm-1": 421, "symmetry": "A", "allowed_in": "Raman", "gruneisen_parameter": 0.95, "slope_cm-1_per_GPa": 2.8, "kinetic_energy_and_motion": "O 75%, Te 23%; bends TeO₆ groups"}, {"frequency_cm-1": 424, "symmetry": "B2", "allowed_in": "Raman and infrared", "gruneisen_parameter": 0.85, "slope_cm-1_per_GPa": 2.5, "kinetic_energy_and_motion": "O 87%; bends TeO₆ groups"}, {"frequency_cm-1": 427, "symmetry": "A", "allowed_in": "Raman", "gruneisen_parameter": 0.9, "slope_cm-1_per_GPa": 2.7, "kinetic_energy_and_motion": "O 86%; bends TeO₆ groups"}, {"frequency_cm-1": 432, "symmetry": "B3", "allowed_in": "Raman and infrared", "gruneisen_parameter": 0.92, "slope_cm-1_per_GPa": 2.8, "kinetic_energy_and_motion": "O 94%; bends TeO₆ groups"}, {"frequency_cm-1": 457, "symmetry": "B3", "allowed_in": "Raman and infrared", "gruneisen_parameter": 1.09, "slope_cm-1_per_GPa": 3.5, "kinetic_energy_and_motion": "O 90%; bends TeO₆ groups"}, {"frequency_cm-1": 462, "symmetry": "B2", "allowed_in": "Raman and infrared", "gruneisen_parameter": 1.22, "slope_cm-1_per_GPa": 4.0, "kinetic_energy_and_motion": "O 87%; bends TeO₆ groups"}, {"frequency_cm-1": 463, "symmetry": "B1", "allowed_in": "Raman and infrared", "gruneisen_parameter": 0.85, "slope_cm-1_per_GPa": 2.8, "kinetic_energy_and_motion": "O 92%; bends TeO₆ groups"}, {"frequency_cm-1": 476, "symmetry": "B1", "allowed_in": "Raman and infrared", "gruneisen_parameter": 1.06, "slope_cm-1_per_GPa": 3.5, "kinetic_energy_and_motion": "O 86%; bends TeO₆ groups"}, {"frequency_cm-1": 490, "symmetry": "B2", "allowed_in": "Raman and infrared", "gruneisen_parameter": 0.86, "slope_cm-1_per_GPa": 3.0, "kinetic_energy_and_motion": "O 92%; bends TeO₆ groups"}, {"frequency_cm-1": 494, "symmetry": "A", "allowed_in": "Raman", "gruneisen_parameter": 0.98, "slope_cm-1_per_GPa": 3.4, "kinetic_energy_and_motion": "O 89%; bends TeO₆ groups"}, {"frequency_cm-1": 506, "symmetry": "A", "allowed_in": "Raman", "gruneisen_parameter": 0.99, "slope_cm-1_per_GPa": 3.5, "kinetic_energy_and_motion": "O 96%; bends TeO₆ groups"}, {"frequency_cm-1": 507, "symmetry": "B3", "allowed_in": "Raman and infrared", "gruneisen_parameter": 0.98, "slope_cm-1_per_GPa": 3.5, "kinetic_energy_and_motion": "O 95%; bends TeO₆ groups"}, {"frequency_cm-1": 515, "symmetry": "B2", "allowed_in": "Raman and infrared", "gruneisen_parameter": 1.23, "slope_cm-1_per_GPa": 4.5, "kinetic_energy_and_motion": "O 92%; bends TeO₆ groups"}, {"frequency_cm-1": 518, "symmetry": "B1", "allowed_in": "Raman and infrared", "gruneisen_parameter": 1.11, "slope_cm-1_per_GPa": 4.1, "kinetic_energy_and_motion": "O 96%; bends TeO₆ groups"}, {"frequency_cm-1": 530, "symmetry": "A", "allowed_in": "Raman", "gruneisen_parameter": 1.05, "slope_cm-1_per_GPa": 3.9, "kinetic_energy_and_motion": "O 94%; stretches Te–O antisymmetrically"}, {"frequency_cm-1": 543, "symmetry": "B3", "allowed_in": "Raman and infrared", "gruneisen_parameter": 0.9, "slope_cm-1_per_GPa": 3.5, "kinetic_energy_and_motion": "O 95%; stretches Y–O"}, {"frequency_cm-1": 554, "symmetry": "B3", "allowed_in": "Raman and infrared", "gruneisen_parameter": 0.96, "slope_cm-1_per_GPa": 3.8, "kinetic_energy_and_motion": "O 97%; stretches Y–O"}, {"frequency_cm-1": 564, "symmetry": "B1", "allowed_in": "Raman and infrared", "gruneisen_parameter": 0.95, "slope_cm-1_per_GPa": 3.8, "kinetic_energy_and_motion": "O 96%; bends TeO₆ groups"}, {"frequency_cm-1": 568, "symmetry": "A", "allowed_in": "Raman", "gruneisen_parameter": 0.91, "slope_cm-1_per_GPa": 3.6, "kinetic_energy_and_motion": "O 99%; bends TeO₆ groups"}, {"frequency_cm-1": 574, "symmetry": "B3", "allowed_in": "Raman and infrared", "gruneisen_parameter": 0.84, "slope_cm-1_per_GPa": 3.4, "kinetic_energy_and_motion": "O 93%; bends TeO₆ groups"}, {"frequency_cm-1": 578, "symmetry": "B2", "allowed_in": "Raman and infrared", "gruneisen_parameter": 0.89, "slope_cm-1_per_GPa": 3.6, "kinetic_energy_and_motion": "O 97%; bends TeO₆ groups"}, {"frequency_cm-1": 592, "symmetry": "B1", "allowed_in": "Raman and infrared", "gruneisen_parameter": 1.06, "slope_cm-1_per_GPa": 4.4, "kinetic_energy_and_motion": "O 98%; stretches Te–O antisymmetrically"}, {"frequency_cm-1": 600, "symmetry": "B3", "allowed_in": "Raman and infrared", "gruneisen_parameter": 0.95, "slope_cm-1_per_GPa": 4.0, "kinetic_energy_and_motion": "O 100%; stretches Te–O antisymmetrically"}, {"frequency_cm-1": 603, "symmetry": "B2", "allowed_in": "Raman and infrared", "gruneisen_parameter": 0.97, "slope_cm-1_per_GPa": 4.1, "kinetic_energy_and_motion": "O 96%; stretches Te–O antisymmetrically"}, {"frequency_cm-1": 620, "symmetry": "B1", "allowed_in": "Raman and infrared", "gruneisen_parameter": 0.88, "slope_cm-1_per_GPa": 3.9, "kinetic_energy_and_motion": "O 99%; stretches Te–O antisymmetrically"}, {"frequency_cm-1": 622, "symmetry": "B2", "allowed_in": "Raman and infrared", "gruneisen_parameter": 0.97, "slope_cm-1_per_GPa": 4.3, "kinetic_energy_and_motion": "O 98%; stretches Te–O antisymmetrically"}, {"frequency_cm-1": 622, "symmetry": "A", "allowed_in": "Raman", "gruneisen_parameter": 1.23, "slope_cm-1_per_GPa": 5.4, "kinetic_energy_and_motion": "O 98%; stretches Te–O antisymmetrically"}, {"frequency_cm-1": 640, "symmetry": "B2", "allowed_in": "Raman and infrared", "gruneisen_parameter": 1.29, "slope_cm-1_per_GPa": 5.8, "kinetic_energy_and_motion": "O 95%; stretches Te–O antisymmetrically"}, {"frequency_cm-1": 644, "symmetry": "B3", "allowed_in": "Raman and infrared", "gruneisen_parameter": 1.25, "slope_cm-1_per_GPa": 5.7, "kinetic_energy_and_motion": "O 95%; stretches Te–O antisymmetrically"}, {"frequency_cm-1": 646, "symmetry": "A", "allowed_in": "Raman", "gruneisen_parameter": 1.07, "slope_cm-1_per_GPa": 4.9, "kinetic_energy_and_motion": "O 92%; stretches Te–O antisymmetrically"}, {"frequency_cm-1": 649, "symmetry": "B1", "allowed_in": "Raman and infrared", "gruneisen_parameter": 1.22, "slope_cm-1_per_GPa": 5.6, "kinetic_energy_and_motion": "O 95%; stretches Te–O antisymmetrically"}, {"frequency_cm-1": 657, "symmetry": "B2", "allowed_in": "Raman and infrared", "gruneisen_parameter": 0.92, "slope_cm-1_per_GPa": 4.3, "kinetic_energy_and_motion": "O 92%; stretches Te–O antisymmetrically"}, {"frequency_cm-1": 658, "symmetry": "A", "allowed_in": "Raman", "gruneisen_parameter": 0.88, "slope_cm-1_per_GPa": 4.1, "kinetic_energy_and_motion": "O 94%; stretches Te–O antisymmetrically"}, {"frequency_cm-1": 675, "symmetry": "B1", "allowed_in": "Raman and infrared", "gruneisen_parameter": 0.78, "slope_cm-1_per_GPa": 3.7, "kinetic_energy_and_motion": "O 89%; stretches Te–O antisymmetrically"}, {"frequency_cm-1": 689, "symmetry": "A", "allowed_in": "Raman", "gruneisen_parameter": 1.06, "slope_cm-1_per_GPa": 5.1, "kinetic_energy_and_motion": "O 94%; stretches Te–O antisymmetrically"}, {"frequency_cm-1": 691, "symmetry": "B2", "allowed_in": "Raman and infrared", "gruneisen_parameter": 1.0, "slope_cm-1_per_GPa": 4.9, "kinetic_energy_and_motion": "O 90%; stretches Te–O antisymmetrically"}, {"frequency_cm-1": 695, "symmetry": "B1", "allowed_in": "Raman and infrared", "gruneisen_parameter": 1.19, "slope_cm-1_per_GPa": 5.8, "kinetic_energy_and_motion": "O 95%; stretches Te–O antisymmetrically"}, {"frequency_cm-1": 715, "symmetry": "B3", "allowed_in": "Raman and infrared", "gruneisen_parameter": 0.96, "slope_cm-1_per_GPa": 4.8, "kinetic_energy_and_motion": "O 96%; stretches Te–O"}, {"frequency_cm-1": 721, "symmetry": "B3", "allowed_in": "Raman and infrared", "gruneisen_parameter": 0.85, "slope_cm-1_per_GPa": 4.3, "kinetic_energy_and_motion": "O 85%; stretches Te–O antisymmetrically"}, {"frequency_cm-1": 732, "symmetry": "B1", "allowed_in": "Raman and infrared", "gruneisen_parameter": 1.0, "slope_cm-1_per_GPa": 5.2, "kinetic_energy_and_motion": "O 98%; stretches Te–O symmetrically"}, {"frequency_cm-1": 736, "symmetry": "A", "allowed_in": "Raman", "gruneisen_parameter": 1.04, "slope_cm-1_per_GPa": 5.4, "kinetic_energy_and_motion": "O 99%; stretches Te–O"}, {"frequency_cm-1": 742, "symmetry": "B2", "allowed_in": "Raman and infrared", "gruneisen_parameter": 0.97, "slope_cm-1_per_GPa": 5.1, "kinetic_energy_and_motion": "O 97%; stretches Te–O"}, {"frequency_cm-1": 759, "symmetry": "B3", "allowed_in": "Raman and infrared", "gruneisen_parameter": 1.08, "slope_cm-1_per_GPa": 5.8, "kinetic_energy_and_motion": "O 90%; stretches Te–O"}], "bulk_modulus_GPa": 141, "percent_change_of_axes_for_1_percent_of_volume": {"a": 0.27, "b": 0.36, "c": 0.38}}, "ground_state": {"method": "r²SCAN", "program": "dft", "energy_above_hull_meV_per_atom": 0, "magnetic_order": "none"}, "notes_on_the_results": {"notes": ["A separate calculation of its harmonic spectrum, by frozen waves, found no imaginary mode at its own wavevectors.", "The remaining notes are on the crystal's structure and ground state.", "Learned potentials relaxed some other structures of this formula and put them higher, and DFT didn't calculate them, so one may still be lower."]}, "run_times": {"this_property": ["r²SCAN relaxation in a fixed cell, 6 runs (36 atoms, 90 k-points): from 46 s (4 steps) to 78 s (5 steps) on 16 vCPUs (AMD EPYC), summing to 5.9 min.", "r²SCAN DFPT Γ-point phonons with their ground state, 3 runs (36 atoms, 24 k-points): 3.6 to 4.5 min each on 16 vCPUs (Intel Xeon), summing to 12 min.", "Together these used 4.8 vCPU-hours."]}}